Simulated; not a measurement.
{"formula": "Pa(SO4)2I", "space_group": "P-3m1", "property": "effective masses", "method": {"name": "r²SCAN without spin–orbit coupling or phonons, as the bare bands' conductivity masses, averaged over each edge's carriers at 300 K", "program": "The DFT code and BoltzTraP2 26.3.1"}, "notes": ["A carrier's mass is the harmonic mean over directions.", "The distance to the next band is the least at one k-point, among the states within 0.1 eV of the edge.", "In reality an actinide's 5f bands are much changed by spin–orbit coupling and by correlation, which are left out, so the figures for any edge that is made of them are only a rough guide.", "The remaining notes are on the crystal's structure and ground state.", "Few compounds of Pa have been made, so a missing competing phase is likelier than usual.", "Where empty 5f levels set the gap, that in r²SCAN can be far narrower than a hybrid functional's, and we haven't tested it against measurement.", "With spin–orbit coupling a gap in r²SCAN is usually too narrow, so it needn't be nearer the real one than the gap without."], "caution": "Some of these results are doubtful; see the notes after them.", "values": {"electron_mass_mₑ": 4.9, "electron_masses_by_direction_mₑ": {"in the ab plane": 26, "along c": 1.9}, "electron_density_of_states_mass_mₑ": 7.6, "effective_density_of_conduction_states_at_300_K_per_cm3": 5.2e+20, "conduction_bottom_at": "A", "distance_to_the_next_conduction_band_eV": 0.05, "hole_mass_mₑ": 6.7, "hole_masses_by_direction_mₑ": {"in the ab plane": 10, "along c": 3.9}, "hole_density_of_states_mass_mₑ": 9.9, "effective_density_of_valence_states_at_300_K_per_cm3": 7.9e+20, "valence_top_at": "L", "distance_to_the_next_valence_band_eV": 0.0}, "structure": {"cell": {"a": 6.046, "c": 6.362}, "sites": [["Pa", "1a", 0, 0, 0], ["S", "2d", "1/3", "2/3", 0.2146], ["I", "1b", 0, 0, 0.5], ["O", "2d", "1/3", "2/3", 0.4374], ["O", "6i", 0.202, 0.798, 0.1223]], "relaxed_in": "r²SCAN", "starting_structure": "a calculated one from the Alexandria database"}, "ground_state": {"method": "r²SCAN", "program": "dft", "energy_above_hull_meV_per_atom": 54, "magnetic_order": "none"}, "notes_on_the_results": {"notes": ["With spin–orbit coupling the conduction bottom is at L, so the electrons' masses may differ from these."], "on_the_method": {"known_error": "We have no test on bands as narrow as its electrons' and holes', whose masses depend strongly on the functional, and whose real carriers often hop as small polarons."}}, "run_times": {"this_property": ["r²SCAN single point with band energies (12 atoms, 4×4×4 k-mesh, bands at 42 k-points): 14 s on 4 vCPUs (Intel Xeon).", "r²SCAN single point with band energies, 3 runs (12 atoms, 4×4×4 k-mesh): from 5 s (bands at 193 k-points) to 18 s (bands at 320 k-points) on 16 vCPUs, summing to 35 s.", "BoltzTraP2, band interpolation and Boltzmann transport (12 atoms, 8 bands, 199 irreducible k-points): 6 s on 4 vCPUs (Intel Xeon).", "Together these used 11 vCPU-minutes."]}}